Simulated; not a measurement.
{"formula": "Ba2SnSb2", "space_group": "Cmc2_1", "property": "phonon spectrum", "method": {"name": "harmonic phonons by finite displacements in r²SCAN+rVV10", "program": "The DFT code for the forces and phonopy 4.13 for the interpolation, with our own scripts for the force constants and sums", "known_error": "In our tests of r²SCAN on insulators without moments, the highest optical frequency at Γ, without any longitudinal shift, was typically 1.3% from the measured one (91 crystals) and the entropy at 298 K 1.2% (62), with nine in ten within about 6 and 4%, but one soft polar mode was 30% too low."}, "notes": ["The force constants are from frozen waves at 6 distinct wavevectors, on a superlattice that is at least 9 Å across. The softest waves were calculated again with more k-points.", "The band gap in r²SCAN+rVV10 is too small for Born charges, so the LO–TO splitting is left out near Γ, and the top of each band of modes may be too low. So may the highest frequency, and any gap between the bands may be too wide or not be real.", "On a superlattice under 10 Å across the displacements may be off by 5% or more, since it has few of the long waves on which they rest.", "The sums over the modes are given whether or not the crystal survives to each temperature, and leave out anharmonicity and thermal expansion.", "An instability between the calculated wavevectors could be missed, as could a weak one to a uniform strain.", "The Debye temperature is that of a Debye spectrum with the same mean frequency, and can lie far from the usual one, which rests on the sound waves.", "The dispersion's lines are in the reciprocal axes of the conventional cell, and run from Γ up to the wave that doubles the primitive cell. A point with * is interpolated, which is least sure for the lowest branches, and can make a real mode imaginary. On a superlattice under 10 Å across, a low mode with * can be off by half or more, as one was in our test of HfVGe. Without the LO–TO splitting, its longitudinal modes may be too low at ζ = 0, and any interpolated point is less sure.", "Wavevectors q are in the reciprocal axes of the conventional cell. After ≡ comes the shortest equivalent one.", "The values leave out spin–orbit coupling."], "caution": "Some of these results are doubtful; see the notes after them.", "values": {"has_imaginary_modes": false, "highest_frequency_cm-1": 166, "optical_frequencies_at_gamma_cm-1": [36, 37, 38, 52, 58, 58, 61, 68, 71, 73, 75, 77, 88, 91, 93, 98, 101, 105, 107, 113, 120, 141, 141, 141, 143, 160, 161], "frequencies_at_zone_boundary_cm-1": {"q = (1, 0, 0) ≡ (0, 1, 0)": [22, 22, 24, 34, 42, 44, 50, 51, 53, 57, 60, 64, 76, 76, 81, 87, 93, 99, 101, 103, 105, 107, 120, 121, 141, 141, 142, 143, 162, 163], "q = (0, 0, 1/2)": [29, 29, 33, 33, 44, 44, 56, 56, 60, 60, 71, 71, 72, 72, 84, 84, 94, 94, 100, 100, 102, 102, 112, 112, 140, 140, 144, 144, 166, 166], "q = (1, 0, 1/2) ≡ (0, 1, 1/2)": [34, 34, 39, 39, 46, 46, 48, 48, 61, 61, 71, 71, 76, 76, 83, 83, 88, 88, 101, 101, 103, 103, 113, 113, 140, 140, 145, 145, 166, 166], "q = (1/2, 1/2, 1/2)": [40, 40, 54, 54, 57, 57, 64, 64, 65, 65, 72, 72, 78, 78, 82, 82, 88, 88, 104, 104, 110, 110, 119, 119, 132, 132, 142, 142, 155, 155], "q = (1/2, 1/2, 0)": [43, 43, 48, 50, 55, 56, 58, 60, 66, 71, 73, 73, 75, 79, 87, 89, 89, 91, 94, 99, 108, 109, 116, 121, 134, 138, 141, 142, 153, 158]}, "dispersion_cm-1": {"(ζ, 0, 0)": {"ζ = 0": [0, 0, 0, 36, 37, 38, 52, 58, 58, 61, 68, 71, 73, 75, 77, 88, 91, 93, 98, 101, 105, 107, 113, 121, 141, 141, 141, 143, 160, 161], "ζ = 1/2*": [43, 43, 48, 50, 54, 55, 59, 60, 66, 72, 72, 73, 76, 79, 87, 89, 90, 91, 94, 99, 108, 109, 116, 121, 134, 138, 141, 142, 153, 158], "ζ = 1": [22, 22, 24, 34, 42, 44, 50, 51, 53, 57, 60, 64, 76, 76, 81, 87, 93, 99, 101, 103, 105, 107, 120, 121, 141, 141, 142, 143, 162, 163]}, "(0, ζ, 0)": {"ζ = 0": [0, 0, 0, 36, 37, 38, 52, 58, 58, 61, 68, 71, 73, 75, 77, 88, 91, 93, 98, 101, 105, 107, 113, 121, 141, 141, 141, 143, 160, 161], "ζ = 1/2*": [12, 13, 21, 32, 38, 44, 49, 54, 58, 59, 67, 68, 71, 75, 79, 87, 92, 99, 100, 100, 105, 108, 116, 121, 141, 141, 141, 143, 161, 162], "ζ = 1": [22, 22, 24, 34, 42, 44, 50, 51, 53, 57, 60, 64, 76, 76, 81, 87, 93, 99, 101, 103, 105, 107, 120, 121, 141, 141, 142, 143, 162, 163]}, "(0, 0, ζ)": {"ζ = 0": [0, 0, 0, 36, 37, 38, 52, 58, 58, 61, 68, 71, 73, 75, 77, 88, 91, 93, 98, 101, 105, 107, 113, 121, 141, 141, 141, 143, 160, 161], "ζ = 1/4*": [17, 19, 32, 37, 38, 39, 54, 56, 58, 63, 66, 70, 72, 79, 83, 87, 89, 92, 99, 101, 104, 107, 113, 115, 140, 141, 142, 144, 163, 163], "ζ = 1/2": [29, 29, 33, 33, 44, 44, 56, 56, 60, 60, 71, 71, 72, 72, 84, 84, 94, 94, 100, 100, 102, 102, 112, 112, 140, 140, 144, 144, 166, 166]}}, "density_of_states": {"bin_width_cm-1": 10, "percent_of_modes": [0, 1, 2, 6, 8, 10, 9, 11, 9, 9, 8, 7, 1, 5, 8, 4, 3]}, "mean_frequency_cm-1": 89, "mean_frequency_by_element_cm-1": {"Ba": 76, "Sn": 102, "Sb": 95}, "debye_temperature_of_the_mean_frequency_K": 170, "widest_gap_cm-1": 11, "branch_groups": [{"branches": 24, "range_cm-1": [0, 121], "kinetic_energy_percent": {"Ba": 49, "Sb": 37, "Sn": 14}}, {"branches": 4, "range_cm-1": [132, 145], "kinetic_energy_percent": {"Sb": 51, "Sn": 44}}, {"branches": 2, "range_cm-1": [153, 166], "kinetic_energy_percent": {"Sb": 51, "Sn": 46}}], "zero_point_energy_meV_per_atom": 16.5, "vibrational_free_energy_meV_per_atom": {"50 K": 15, "100 K": 6, "200 K": -27, "298 K": -72, "600 K": -255, "1000 K": -557}, "vibrational_entropy_J_per_K_mol_atoms": {"50 K": 10.2, "100 K": 23.1, "200 K": 39.1, "298 K": 48.7, "600 K": 66.0, "1000 K": 78.7}, "isochoric_heat_capacity_J_per_K_mol_atoms": {"50 K": 15.1, "100 K": 21.5, "200 K": 24.0, "298 K": 24.5, "600 K": 24.8, "1000 K": 24.9}, "isochoric_specific_heat_at_298_K_J_per_g_K": 0.192, "mean_on_site_force_constant_N_per_m": {"Ba": 52, "Sn": 87, "Sb": 75}, "rms_displacement_along_one_axis_at_298_K_Å": {"Ba": 0.125, "Sn": 0.122, "Sb": 0.122}, "rms_displacement_along_one_axis_at_0_K_Å": {"Ba": 0.043, "Sn": 0.043, "Sb": 0.043}, "rms_displacement_by_axis_at_298_K_Å": {"Ba": {"a": 0.124, "b": 0.126, "c": 0.124}, "Sn": {"a": 0.115, "b": 0.124, "c": 0.126}, "Sb": {"a": 0.11, "b": 0.126, "c": 0.128}}}, "structure": {"cell": {"a": 4.597, "b": 22.332, "c": 7.39}, "sites": [["Ba", "4a", 0, 0.033, 0], ["Ba", "4a", 0, 0.1961, 0.3163], ["Sn", "4a", 0, 0.3924, 0.2031], ["Sb", "4a", 0, 0.1843, 0.7979], ["Sb", "4a", 0, 0.4197, 0.8265]], "relaxed_in": "r²SCAN+rVV10", "starting_structure": "a calculated one from the Alexandria database"}, "ground_state": {"method": "r²SCAN+rVV10", "program": "dft", "energy_above_hull_meV_per_atom": 3, "magnetic_order": "none"}, "notes_on_the_results": {"notes": ["With so small a gap the electrons are smeared by 0.15 eV, as a metal's are, which can put some of them across it.", "The zone's boundary is listed only where a wave doubles the cell. The softest mode there has 39% of its kinetic energy on Ba, 39% on Sb and 22% on Sn, and moves the atoms mostly along c.", "The remaining notes are on the crystal's structure and ground state.", "In r²SCAN+rVV10, a gap as narrow as this crystal's is often half the real one, or less."]}, "run_times": {"this_property": ["r²SCAN+rVV10 single point (10 atoms, 160 k-points): 53 s on 4 vCPUs (AMD EPYC).", "r²SCAN+rVV10 single point, 91 runs: from 17 s (10 atoms, 160 k-points) to 1.9 min (20 atoms, 192 k-points) on 16 vCPUs, summing to 67 min.", "phonopy, phonon spectrum and thermal properties from given force constants (10 atoms): 2 s on 4 vCPUs (AMD EPYC).", "phonopy, phonon density of states from given force constants (10 atoms): 1 s on 4 vCPUs (AMD EPYC).", "phonopy, phonon dispersion from given force constants (10 atoms): 2 s on 4 vCPUs (AMD EPYC).", "Together these used 18 vCPU-hours."]}}